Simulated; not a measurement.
{"property": "adsorption energy", "adsorbate": "C2H6", "adsorbate_name": "ethane", "adsorbate_formula": "C2H6", "surface": "θ-TaN(0001), with a full layer of NH in the places of the next N", "series": ["Adsorption of ethyl compounds, EtX, on θ-TaN(0001), with a full layer of NH in the places of the next N, changing the head group X", "Adsorption of C2H6 on NHx-ended nitrides, changing the nitride"], "definition": "The energy of the slab with one adsorbate, less those of the relaxed clean slab and the free adsorbate, so that a negative one means binding. It has no zero-point, thermal or spin–orbit term.", "method": "Plane-wave PAW DFT, with a dipole correction and Gaussian smearing of 0.2 eV, extrapolated to none. r²SCAN+rVV10 relaxed the slabs at a cutoff of 570 eV with a shifted 2×2 mesh, and their energies are single points with a shifted 3×3 mesh. rev-vdW-DF2 and vdW-DF2 each relaxed the lowest structure and its references again, with no search of its own (so a looser form may be lower in it) and with the slab scaled to its own lattice, at 510 eV (570 for vdW-DF2). The free adsorbate is in a box, at Γ with 0.01 eV of smearing. The DFT code's cutoffs are the middle of a smooth edge, and its single points have its search for lower electronic states. The slab's runs have no spin.", "slab": "The slab was cut from the bulk crystal, with 7 atomic layers, and Ta outermost on both sides. The lowest 3 are held at the bulk's places. Its cell has 48 Ta, 48 N and 12 H, and one adsorbate on one side, which is 1.12 per nm².", "search": "The learned potential PET-MAD with D3 and another learned potential proposed poses from 240 starts and 48 further moves. DFT took a few steps in 10 trials, and went on to relax 4. The search was for the whole molecule, and didn't look for its reactions, whose products may lie much lower. Starts were put in contact, so a barrier may lie between the gas and a structure here.", "known_errors": "This sort of face wasn't checked against measurements. On others r²SCAN+rVV10 mostly bound small adsorbates too strongly, with mean errors of 23% for atoms, radicals and CO on bare metals, 31% for other molecules there and 41% on bare conducting compounds. Against the RPA on its own structures, on Cu, Ru, Mo and TiN, r²SCAN+rVV10 bound molecules more strongly by 0.42 eV on average (44%, in 38 cases), and atoms and radicals by 0.45 eV (12%, in 17). rev-vdW-DF2 did so by 21% and 13%. In 70 random cases, two searches that were at least as thorough as this one differed by over 0.05 eV in five (by up to 1.2 eV, or about 50%), and in a sixth only one of them found a minimum with the molecule whole. So a lower structure is missed in a few per cent or more. In 25 cases, 1.3 to 2 times the area moved the energy by 0.02 eV on average (1%), and 0.19 at most. On ten metallic faces two more held layers moved CO's and O's energies by 0.06 eV on average (2%), and by 0.13 at most.", "notes": ["θ-TaN has the structure of WC, and isn't the usual hexagonal phase, ε. Barrier films are mostly cubic or amorphous. The full, ordered layer is an idealised ending."], "adsorption_energy_eV": {"r²SCAN+rVV10": -0.24, "rev-vdW-DF2": -0.21, "vdW-DF2": -0.23}, "agreement": "The 3 functionals agree on the sign. They span 0.03 eV, or 12% of r²SCAN+rVV10's value.", "in_r²SCAN+rVV10": {"geometry": {"about": "A bond here is a distance within 0.4 Å of the sum of two covalent radii, or 0.3 Å with H.", "binding": "No atom of it is within bonding distance of the surface, and it has no ordinary hydrogen bond.", "pair_that_comes_nearest_to_a_bond_ang": {"adsorbate H to surface H": 2.16}, "height_of_its_lowest_C_over_the_outermost_N_ang": 3.35, "its_most_changed_bonds_free_and_adsorbed_ang": {"C–H": [[1.091, 1.093], [1.091, 1.093], [1.091, 1.092], [1.091, 1.092]], "C–C": [[1.522, 1.523]]}, "largest_move_in_the_slab_but_for_H_ang": {"N": 0.01}, "shortest_distance_to_its_periodic_images_ang": 7.61}, "parts_of_the_energy_eV": {"straining_the_slab": 0.0, "straining_the_adsorbate": 0.0, "joining_the_two_in_those_shapes": -0.24}, "rVV10's_term_within_the_whole_eV": -0.18, "bader_charges_e": {"net_on_the_adsorbate's_atoms": -0.01}, "dipole_of_the_free_adsorbate_debye": 0.0, "work_function_clean_and_covered_eV": [2.97, 2.98], "structure": {"about": "In Å, from the slab's nearest atom, with z along the outward normal.", "cell_ang": [[10.15, 0.0, 0.0], [-5.075, 8.79, 0.0], [0.0, 0.0, 32.0]], "adsorbate": ["C 3.62 0.01 2.33", "C 2.10 0.01 2.36", "H 4.01 0.88 1.80", "H 4.01 -0.88 1.83", "H 4.04 0.02 3.34", "H 1.69 0.00 1.34", "H 1.71 0.90 2.86", "H 1.71 -0.86 2.89"], "nearest_atoms_of_the_slab": ["H 0.00 0.00 0.00", "H 2.58 -1.49 0.00", "H 2.58 1.49 0.00", "H 5.13 0.00 0.00", "N 0.03 0.00 -1.01", "N 2.58 1.46 -1.01", "N 2.58 -1.47 -1.01", "H 5.12 2.93 0.00", "H 5.12 -2.93 0.00", "N 5.12 0.00 -1.01", "Ta 1.73 -0.01 -2.24", "H 0.04 -2.93 0.00", "H 0.04 2.93 0.00", "N 5.12 2.92 -1.01", "N 5.12 -2.93 -1.01"]}}, "as_the_other_functionals_relaxed_it": {"rev-vdW-DF2": {"lattice_longer_by_percent": 0.3, "distance_from_its_H_to_H_ang": 2.22}, "vdW-DF2": {"lattice_longer_by_percent": 2.7, "distance_from_its_H_to_H_ang": 2.32}}, "orbital_levels_from_the_vacuum_eV": {"about": "An empty level within 1.2 eV of the vacuum is left out.", "r²SCAN+rVV10": {"free_adsorbate": {"highest_filled": -8.42}}}, "runs_below": "They are those on the slab with its adsorbate, and any that ran out of memory. The references' had like inputs, and are left out with their warnings. The first steps were stopped after six on purpose, which the DFT code can call a failure.", "run_times": ["relaxations with a learned potential, and not DFT (116 atoms): 21 s on one shared H100.", "search for poses with the learned potential PET-MAD-S 1.6.0 and D3 (116 atoms): 982 s on 16 vCPUs (AMD EPYC).", "r²SCAN+rVV10 first steps from several poses in the DFT code, 3 runs (116 atoms): 1,194 to 2,332 s each on 8 vCPUs (AMD EPYC).", "r²SCAN+rVV10 relaxation, 3 runs (116 atoms): 128 to 250 s each on 8 vCPUs (AMD EPYC, Intel Xeon).", "run in the DFT code that needed more memory, 2 runs: 1,282 to 1,351 s each on 8 vCPUs (AMD EPYC, Intel Xeon).", "r²SCAN+rVV10 single point (116 atoms): 1,425 s on 16 vCPUs (Intel Xeon).", "r²SCAN+rVV10 single point, 3 runs (116 atoms): 1,041 to 2,430 s each on 8 vCPUs (AMD EPYC, Intel Xeon).", "rev-vdW-DF2 relaxation (116 atoms): 1,371 s on 8 vCPUs (Intel Xeon).", "rev-vdW-DF2 single point (116 atoms): 293 s on 8 vCPUs (Intel Xeon).", "vdW-DF2 relaxation (116 atoms): 1,061 s on 8 vCPUs (Intel Xeon).", "vdW-DF2 single point (116 atoms): 242 s on 8 vCPUs (AMD EPYC)."]}